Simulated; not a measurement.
{"formula": "NaMg2AlF8", "space_group": "Cmmm", "property": "spin–orbit splittings at the band edges", "method": {"name": "r²SCAN with spin–orbit coupling", "program": "dft", "known_error": "In our tests on 11 semiconductors with no atom heavier than tellurium, r²SCAN's split-off energies were typically 5% under the measured ones (in Carrier and Wei, arXiv:cond-mat/0403409), while its gaps are usually too narrow, and its spin splittings have had only one test against measurement (Sakano et al., arXiv:1205.3005)."}, "notes": ["The bands, and so the gap, were made self-consistent with spin–orbit coupling, with no atom moved.", "The crystal has an inversion, which with time reversal keeps every level twofold, so no band's spins are split.", "The remaining notes are on the crystal's structure and ground state.", "The gap of a halide in r²SCAN is typically 25 to 35% too narrow, by our tests."], "structure": {"cell": {"a": 6.438, "b": 6.59, "c": 6.225}, "sites": [["Na", "2a", 0, 0, 0], ["Mg", "4l", 0, 0.5, 0.2484], ["Al", "2d", 0, 0, 0.5], ["F", "4i", 0, 0.3181, 0], ["F", "4j", 0, 0.2859, 0.5], ["F", "8o", 0.1958, 0, 0.2953]], "relaxed_in": "r²SCAN", "starting_structure": "a calculated one from the Alexandria database"}, "values": {"r²SCAN_gap_without_the_coupling_eV": 7.88, "r²SCAN_gap_with_the_coupling_eV": 7.88, "valence_top_at": "Γ", "conduction_bottom_at": "Γ", "valence_spin_splitting_meV": 0, "valence_spin_splitting_coefficient_α_eV_Å": 0, "conduction_spin_splitting_meV": 0, "conduction_spin_splitting_coefficient_α_eV_Å": 0}, "ground_state": {"method": "r²SCAN", "program": "dft", "energy_above_hull_meV_per_atom": 32, "magnetic_order": "none"}, "notes_on_the_results": {"notes": ["Without the coupling, neither edge is a threefold level that lies clear of the other bands, so no split-off energy is given."]}, "run_times": {"this_property": ["r²SCAN+SOC single point with band energies (12 atoms, 72 k-points, with a search for the band edges over many further k-points): 8 s on 16 vCPUs (Intel Xeon)."]}}